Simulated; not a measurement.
{"formula": "Bi2Se3", "space_group": "C2/m", "property": "refractive index and optical absorption", "method": {"name": "r²SCAN+rVV10 by independent particles, moved to HSE06's gap, without excitons, local fields, phonons or spin–orbit coupling", "program": "dft", "known_error": "In our tests on 54 crystals with direct gaps over 1.2 eV, it missed the refractive index measured below the gap by 3% on average, while Abbe numbers were about a quarter too high, and absorption near the edge was often only half the measured."}, "notes": ["Local fields would lower the index and the absorption most for light polarised perpendicular to its chains. If p, d or f levels of Bi form a band edge, spin–orbit coupling mixes them, which can brighten a weak or forbidden transition, though not one that parity forbids.", "The onsets share the error of HSE06's gap. In our tests on 56 compounds of Tl, Pb or Bi, HSE06 without spin–orbit coupling missed the measured gap by 0.5 eV on average, and was usually too wide.", "Coordinates of k are in the reciprocal axes of the conventional cell.", "The remaining notes are on the crystal's structure and ground state.", "The ground state's two gaps alone don't show whether spin–orbit coupling has inverted the bands.", "Without spin–orbit coupling, the gap in r²SCAN+rVV10 of a compound of Pb, Bi or Po can be far wider than the real one, as it is in PbTe and Bi₂Te₃.", "With spin–orbit coupling a gap in r²SCAN+rVV10 is usually too narrow, unless the bands are inverted, so it needn't be nearer the real one than the gap without."], "caution": "Some of these results are doubtful; see the notes after them.", "structure": {"cell": {"a": 14.923, "b": 4.044, "c": 9.558, "beta": 93.79}, "sites": [["Bi", "4i", 0.0216, 0, 0.2916], ["Bi", "4i", 0.2331, 0, 0.6989], ["Se", "4i", 0.1705, 0, 0.1391], ["Se", "4i", 0.3597, 0, 0.5049], ["Se", "4i", 0.4323, 0, 0.1439]], "relaxed_in": "r²SCAN+rVV10", "starting_structure": "a calculated one from the Materials Cloud three-dimensional crystals database, as copied in the data set Massive Atomic Diversity"}, "values": {"refractive_index_at_long_wavelengths": 3.87, "electronic_permittivity": 15.0, "refractive_index_at_589_nm": 4.85, "refractive_index_at_589_nm_by_polarisation": {"at 33° from c": 4.17, "at 37° from a": 5.04, "along b": 5.42}, "birefringence_at_long_wavelengths": 0.375, "birefringence_at_589_nm": 1.247, "abbe_number": null, "onset_of_direct_absorption_at_1_per_μm_eV": 1.29, "onset_above_band_gap_eV": 0.45, "onset_of_direct_absorption_at_10_per_μm_eV": 1.77, "direct_absorption_at_589_nm_per_μm": 30, "efficiency_of_an_ideal_solar_cell_0.5_μm_thick_by_direct_absorption_percent": 20.7}, "measured": ["Measured on Bi2Se3 (R-3m): electronic permittivity 29 (in the basal plane).", "Measured on Bi2Se3 (R-3m): electronic permittivity 29 (in the basal plane, 298 K, free-carrier (Drude) part separated, infrared reflectance oscillator fit).", "Measured on Bi2Se3 (phase not stated): electronic permittivity 29 (in the basal plane, 15 K, infrared reflectance)."], "ground_state": {"method": "r²SCAN+rVV10", "program": "dft", "energy_above_hull_meV_per_atom": 61, "magnetic_order": "none"}, "notes_on_the_results": {"notes": ["Every transition is moved up by 0.25 eV, which makes the least direct gap 0.88 eV, as in HSE06. The band gap in HSE06 is 0.84 eV, and without phonons nothing is absorbed between the two.", "The transition across r²SCAN+rVV10's least direct gap, at a point near k = (0.05, 0, 0.14), is weak: its Kane energy 2|p|²/m is 0.29 eV, as a mean over polarisations. The first transition at that point whose mean Kane energy is 1 eV or more lies 0.87 eV higher.", "Direct absorption that is under 1 per μm, but can still matter in a thick piece, begins at the least direct gap of 0.88 eV.", "The polarisations' onsets lie close together: their spread, from where one reaches 1 per μm to where all do, is 0.04 eV.", "Up to 8 eV, the mean ε₂, smoothed, has a peak of 26 at 3.4 eV.", "Light of 589 nm lies above the direct gap, so the index there is the real part of a complex one, which we haven't tested and which can change fast with the wavelength. The mean index doesn't rise from 656 nm to 486, where it is 4.93 and 4.82, so it has no Abbe number.", "Sunlight (AM1.5G) offers 52.4 mA/cm² above the band gap of 0.84 eV, of which a film 500 nm thick on a mirror, with no reflection at its front, absorbs 40.7. With only the radiative loss of a perfect absorber with that gap, a film's efficiency would be 20.7%.", "Spin–orbit coupling, which is left out, narrows the least direct gap by 0.27 eV, and may move the onsets by as much. A solar cell's efficiency could be far from this one.", "Spin–orbit coupling may invert these bands, which would make this spectrum's edge false.", "The remaining notes are on the crystal's structure and ground state.", "The crystal lies 61 meV per atom above another structure of this formula, a measured one (COD 9011965) in space group R-3m."]}, "run_times": {"this_property": ["HSE06 single point with band energies (10 atoms, 60 k-points, bands at 6 k-points): 3.4 min on 16 vCPUs (AMD EPYC).", "r²SCAN+rVV10 single point with independent-particle optics, 2 runs (10 atoms, 120 k-points): 30 s (1 k-point for the optics, 17 empty bands) and 12 min (52 empty bands) on 4 vCPUs (AMD EPYC).", "Together these used 1.8 vCPU-hours."]}}